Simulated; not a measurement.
{"formula": "Ta3V2W", "space_group": "Cmmm", "property": "magnetic ground state among collinear orders", "method": {"name": "r²SCAN", "program": "dft", "known_error": "On metals of V to Ni other than oxides and halides in our tests, it told rightly whether a magnet has a net moment or is an antiferromagnet in 82 of 96, made strong magnets' net moments 14% too large on average, and gave moments to 13 of 22 that have no magnetic order. Its competing phases and elements may have used any of our builds. Put on one zero, their energies agreed within 0.13 meV per atom in nine of ten, but about one magnetic run in fifty ended in another state."}, "notes": ["The moments are spins alone, and a site's is that within a sphere whose radius is about 0.4 of its atom's shortest bond.", "A label such as Ta1 counts that element's sites, in the structure's order.", "The values with spin–orbit coupling rest on a further run, with no atom moved and the spins started along c. All the others leave it out.", "Plain r²SCAN's moments in the antiferromagnetic metals that we tested were about right where the measured ones are large, but 1 to 2 μB too high where those are about 2 μB or less. Plain r²SCAN also gives moments, small or large, to many metals that have no magnetic order.", "r²SCAN's large moments on V made several metals' volumes over 5% too large in our tests."], "caution": "Some of these results are doubtful; see the notes after them.", "values": {"magnetic_order": "antiferromagnetic", "kind_of_order_is_decided_in_this_method": true, "net_moment_μB_per_formula_unit": 0.0, "site_moments_μB": {"Ta1": [0.05, -0.05], "Ta2": [0.07, -0.07, 0.02, -0.02], "V1": [1.54, -1.54], "V2": [1.39, -1.39], "V3": [1.14, -1.14]}, "with_spin_orbit": {"sizes_of_spin_moments_μB": {"V": {"from": 1.17, "to": 1.55}}}, "without_it_on_the_same_k_points": {"sizes_of_spin_moments_μB": {"V": {"from": 1.17, "to": 1.56}}}, "list_of_orders": [{"order": "the ground state's order (spins opposed in none of the V3–V3 pairs at 3.18 Å, half of the V1–V2 pairs at 3.19 Å and all of the V1–V3 pairs at 3.21 Å)", "energy_meV_per_magnetic_atom": -24}, {"order": "spins opposed in all of the V3–V3 pairs at 3.18 Å, half of the V1–V2 pairs at 3.19 Å and all of the V1–V3 pairs at 3.21 Å", "energy_meV_per_magnetic_atom": -22}, {"order": "spins opposed in all of the V3–V3 pairs at 3.18 Å, all of the V1–V2 pairs at 3.19 Å and all of the V1–V3 pairs at 3.21 Å", "energy_meV_per_magnetic_atom": -20}, {"order": "spins opposed in none of the V3–V3 pairs at 3.18 Å, none of the V1–V2 pairs at 3.19 Å and all of the V1–V3 pairs at 3.21 Å", "energy_meV_per_magnetic_atom": 0}]}, "structure": {"cell": {"a": 4.515, "b": 13.612, "c": 6.388}, "sites": [["Ta", "4k", 0, 0, 0.2501], ["Ta", "8n", 0, 0.3325, 0.2493], ["V", "2b", 0.5, 0, 0], ["V", "2c", 0.5, 0, 0.5], ["V", "4i", 0, 0.1671, 0], ["W", "4j", 0, 0.1645, 0.5]], "relaxed_in": "r²SCAN", "starting_structure": "a calculated one from the Alexandria database"}, "ground_state": {"method": "r²SCAN", "program": "dft", "energy_above_hull_meV_per_atom": 88}, "notes_on_the_results": {"notes": ["By their coarse meshes of k-points, the list's energies can be several meV off.", "Spins are opposed in half of the V1–V2 pairs at 3.19 Å and in all of the V1–V3 pairs at 3.21 Å.", "This is the lowest state found from 21 collinear starts. The list's distances and energies, per V, are from rougher runs with fewer k-points, on the structure relaxed from parallel spins. With the two compared states relaxed and with the full k-points, this state lies 28 meV per V below the state that parallel spins led to. Some spins of a parallel start turned over by themselves, so there is no relaxed parallel state to compare with. The list leaves out further states, from −15.3 up.", "By our own fit to the orders' energies, the couplings compete. So a non-collinear order, which this search leaves out, may be lower."]}}